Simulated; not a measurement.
{"material": "Mg₀.₁₂₅Zn₀.₈₇₅O/ZnO on ZnO(0001)", "family": "junctions of wurtzite nitrides and oxides", "design": {"substrate": "ZnO", "face": "0001", "first": "Mg0.125Zn0.875O", "second": "ZnO"}, "junction": "Mg₀.₁₂₅Zn₀.₈₇₅O/ZnO on ZnO(0001)", "substrate": "ZnO", "face": "0001", "method": "VASP. Each layer is strained to the substrate's lattice and relaxed in r²SCAN+rVV10. Its band edges are HSE06's, plus the shift that spin–orbit coupling gives the valence edge in r²SCAN. A superlattice of the two, relaxed in r²SCAN, lines them up. An alloy's conduction edge is the centre of its lowest unfolded valley.", "check_against_measurements": {"summary": "Against ten measured wurtzite junctions, all with GaN or ZnO as one side, changes in the barrier for holes were worse than predicting none. That comes from ScAlN on GaN, which missed a second-hand value (Jin et al., 2020, as quoted by Lonergan et al., 2026) by 0.79 eV. Our DFT code gives the same barrier within 0.01, and the cause is unchecked. Scandium was left out of these rules after that was seen. The other nine missed by 0.07 on average, where their measured barriers average only 0.11 and none is over 0.25, so they miss the bar too. Of four barriers for electrons, two came out at about half the measured value, and one at over twice it. Larger barriers are unchecked, and the gaps weren't scored.", "properties": {"barrier for electrons": {"bar": "missed, with only four measured junctions against the six needed, which were 0.18 eV off on barriers that average 0.33", "least_change_taken_as_resolved": "0.35 eV"}, "barrier for holes": {"bar": "missed, with an error in a change of 0.25 eV, or 0.09 without one junction with scandium, where predicting no change has 0.17 and the bar is half of that", "least_change_taken_as_resolved": "0.35 eV"}}, "failed": {"barrier for holes, counting one junction with scandium, which was then left out of the family": "an error in a change of 0.25 eV, against a bar of 0.09 and 0.17 for predicting no change"}}, "limits": "The atoms are at rest and the interfaces abrupt. Each layer is taken as coherent and uniform, whether or not it could be grown so. This method's gaps are mostly too small, by up to about 0.3 eV in cubic III–V compounds, 0.5 in cubic II–VI ones and 0.9 in ZnO, so it can close a narrow gap that is really open. On this polar face the layers' polarisation gives them fields. The barriers are the steps at the interfaces, without those. An alloy's small cell can split its top valence bands without any strain, which lifts its valence edge. The small cell also mixes the valleys, so the conduction edge can lie 0.3 eV above the cell's lowest level, and is then uncertain by about 0.1. The line-up is the mean over two cuts of the alloy's cell, of which the first is shown.", "definition": "A barrier is the step in energy that a carrier meets in passing from the first layer into the second, as the mean of the superlattice's two interfaces. For electrons it is the second layer's conduction edge less the first's, and for holes the first layer's valence edge less the second's.", "barriers_eV": {"HSE06": {"electrons": -0.178, "holes": -0.091}, "HSE06 with spin–orbit coupling": {"electrons": -0.178, "holes": -0.093}}, "alignment_as_calculated": "of type I, with both carriers in the second layer, though its smaller barrier is near enough to zero for the method's error to change the type", "fields_along_0001_in_the_superlattices_layers_MV_per_cm": [0.2, -0.2], "first_layer": {"material": "Mg0.125Zn0.875O", "cell": "one special quasirandom structure of 32 atoms", "unstrained_a_by_Vegards_law_A": 3.229, "mean_strain_in_plane_percent": -0.03, "strain_along_growth_axis_percent": -0.15, "mean_tensile_stress_in_plane_GPa": -0.4, "mean_bond_lengths_A": {"Mg–O": 1.957, "Zn–O": 1.97}, "band_gap_eV": {"HSE06": 2.76, "HSE06 with spin–orbit coupling": 2.743}, "HSE06_valleys_above_conduction_edge_eV": {"Γ": [0.0], "U": [4.67, 4.68, 4.67], "M": [5.25, 5.26, 5.25], "K": [6.53]}, "r2SCAN_splitting_of_top_two_valence_bands_by_strain_and_the_cells_low_symmetry_eV": 0.035, "structure_before_relaxing": {"cell_A": [[6.456, 0.0, 0.0], [-3.228, 5.591, 0.0], [0.0, 0.0, 10.426]], "symbols": ["Mg", "O", "Zn", "O", "Zn", "O", "Zn", "O", "Zn", "O", "Mg", "O", "Zn", "O", "Zn", "O", "Zn", "O", "Zn", "O", "Zn", "O", "Zn", "O", "Zn", "O", "Zn", "O", "Zn", "O", "Zn", "O"], "positions_A": [[0.0, 1.864, 1.303], [0.0, 1.864, 3.258], [1.614, 0.932, 3.91], [1.614, 0.932, 0.652], [0.0, 1.864, 6.516], [0.0, 1.864, 8.471], [1.614, 0.932, 9.123], [1.614, 0.932, 5.865], [-1.614, 4.659, 1.303], [-1.614, 4.659, 3.258], [0.0, 3.727, 3.91], [0.0, 3.727, 0.652], [-1.614, 4.659, 6.516], [-1.614, 4.659, 8.471], [0.0, 3.727, 9.123], [0.0, 3.727, 5.865], [3.228, 1.864, 1.303], [3.228, 1.864, 3.258], [4.842, 0.932, 3.91], [4.842, 0.932, 0.652], [3.228, 1.864, 6.516], [3.228, 1.864, 8.471], [4.842, 0.932, 9.123], [4.842, 0.932, 5.865], [1.614, 4.659, 1.303], [1.614, 4.659, 3.258], [3.228, 3.727, 3.91], [3.228, 3.727, 0.652], [1.614, 4.659, 6.516], [1.614, 4.659, 8.471], [3.228, 3.727, 9.123], [3.228, 3.727, 5.865]]}, "structure_after_relaxing": {"cell_A": [[6.456, 0.0, 0.0], [-3.228, 5.591, 0.0], [0.0, 0.0, 10.408]], "symbols": ["Mg", "O", "Zn", "O", "Zn", "O", "Zn", "O", "Zn", "O", "Mg", "O", "Zn", "O", "Zn", "O", "Zn", "O", "Zn", "O", "Zn", "O", "Zn", "O", "Zn", "O", "Zn", "O", "Zn", "O", "Zn", "O"], "positions_A": [[-0.0, 1.861, 1.275], [-0.0, 1.883, 3.24], [1.596, 0.937, 3.889], [1.607, 0.936, 0.663], [0.0, 1.874, 6.509], [0.0, 1.863, 8.485], [1.621, 0.922, 9.097], [1.608, 0.932, 5.868], [-1.613, 4.667, 1.29], [-1.606, 4.661, 3.268], [-0.0, 3.73, 3.886], [-0.0, 3.721, 0.676], [-1.611, 4.656, 6.494], [-1.615, 4.652, 8.468], [-0.0, 3.733, 9.107], [0.0, 3.727, 5.85], [3.228, 1.85, 1.291], [3.228, 1.864, 3.27], [4.86, 0.937, 3.889], [4.849, 0.936, 0.663], [3.228, 1.862, 6.486], [3.228, 1.858, 8.463], [4.835, 0.922, 9.097], [4.848, 0.932, 5.868], [1.613, 4.667, 1.29], [1.606, 4.661, 3.268], [3.228, 3.739, 3.883], [3.228, 3.723, 0.666], [1.611, 4.656, 6.494], [1.615, 4.652, 8.468], [3.228, 3.718, 9.099], [3.228, 3.727, 5.864]]}}, "second_layer": {"material": "ZnO", "cell": "four atoms", "unstrained_a_by_Vegards_law_A": 3.228, "mean_strain_in_plane_percent": 0.0, "strain_along_growth_axis_percent": -0.02, "mean_tensile_stress_in_plane_GPa": -0.1, "mean_bond_lengths_A": {"Zn–O": 1.97}, "band_gap_eV": {"HSE06": 2.491, "HSE06 with spin–orbit coupling": 2.472}, "HSE06_valleys_above_conduction_edge_eV": {"Γ": [-0.0], "U": [4.82, 4.82, 4.82], "M": [5.35, 5.35, 5.35], "K": [6.86]}, "r2SCAN_splitting_of_top_two_valence_bands_eV": 0.036, "structure_before_relaxing": {"cell_A": [[3.228, 0.0, 0.0], [-1.614, 2.796, 0.0], [0.0, 0.0, 5.214]], "symbols": ["Zn", "O", "Zn", "O"], "positions_A": [[0.0, 1.864, 1.304], [0.0, 1.864, 3.259], [1.614, 0.932, 3.91], [1.614, 0.932, 0.652]]}, "structure_after_relaxing": {"cell_A": [[3.228, 0.0, 0.0], [-1.614, 2.796, 0.0], [0.0, 0.0, 5.213]], "symbols": ["Zn", "O", "Zn", "O"], "positions_A": [[0.0, 1.864, 1.293], [-0.0, 1.864, 3.268], [1.614, 0.932, 3.899], [1.614, 0.932, 0.662]]}}, "superlattice_before_relaxing": {"cell_A": [[6.456, 0.0, 0.0], [-3.228, 5.591, 0.0], [0.0, 0.0, 31.251]], "symbols": ["Mg", "O", "Zn", "O", "Zn", "O", "Zn", "O", "Zn", "O", "Mg", "O", "Zn", "O", "Zn", "O", "Zn", "O", "Zn", "O", "Zn", "O", "Zn", "O", "Zn", "O", "Zn", "O", "Zn", "O", "Zn", "O", "Mg", "O", "Zn", "O", "Zn", "O", "Mg", "O", "Zn", "O", "Zn", "O", "Zn", "O", "Zn", "O", "Zn", "O", "Zn", "O", "Zn", "O", "Zn", "O", "Zn", "O", "Zn", "O", "Zn", "O", "Zn", "O", "Zn", "O", "Zn", "O", "Zn", "O", "Zn", "O", "Zn", "O", "Zn", "O", "Zn", "O", "Zn", "O", "Zn", "O", "Zn", "O", "Zn", "O", "Zn", "O", "Zn", "O", "Zn", "O", "Zn", "O", "Zn", "O"], "positions_A": [[-0.0, 1.861, 1.275], [-0.0, 1.883, 3.24], [1.596, 0.937, 3.889], [1.607, 0.936, 0.663], [0.0, 1.874, 6.509], [0.0, 1.863, 8.485], [1.621, 0.922, 9.097], [1.608, 0.932, 5.868], [-1.613, 4.667, 1.29], [-1.606, 4.661, 3.268], [-0.0, 3.73, 3.886], [-0.0, 3.721, 0.676], [-1.611, 4.656, 6.494], [-1.615, 4.652, 8.468], [-0.0, 3.733, 9.107], [0.0, 3.727, 5.85], [3.228, 1.85, 1.291], [3.228, 1.864, 3.27], [4.86, 0.937, 3.889], [4.849, 0.936, 0.663], [3.228, 1.862, 6.486], [3.228, 1.858, 8.463], [4.835, 0.922, 9.097], [4.848, 0.932, 5.868], [1.613, 4.667, 1.29], [1.606, 4.661, 3.268], [3.228, 3.739, 3.883], [3.228, 3.723, 0.666], [1.611, 4.656, 6.494], [1.615, 4.652, 8.468], [3.228, 3.718, 9.099], [3.228, 3.727, 5.864], [-0.0, 1.861, 11.683], [-0.0, 1.883, 13.648], [1.596, 0.937, 14.297], [1.607, 0.936, 11.071], [-1.613, 4.667, 11.698], [-1.606, 4.661, 13.676], [-0.0, 3.73, 14.294], [-0.0, 3.721, 11.084], [3.228, 1.85, 11.699], [3.228, 1.864, 13.679], [4.86, 0.937, 14.297], [4.849, 0.936, 11.071], [1.613, 4.667, 11.698], [1.606, 4.661, 13.676], [3.228, 3.739, 14.291], [3.228, 3.723, 11.075], [0.0, 1.864, 16.905], [-0.0, 1.864, 18.881], [1.614, 0.932, 19.512], [1.614, 0.932, 16.274], [0.0, 1.864, 22.118], [-0.0, 1.864, 24.094], [1.614, 0.932, 24.725], [1.614, 0.932, 21.487], [0.0, 1.864, 27.331], [-0.0, 1.864, 29.307], [1.614, 0.932, 29.938], [1.614, 0.932, 26.7], [-1.614, 4.659, 16.905], [-1.614, 4.659, 18.881], [-0.0, 3.727, 19.512], [0.0, 3.727, 16.274], [-1.614, 4.659, 22.118], [-1.614, 4.659, 24.094], [-0.0, 3.727, 24.725], [0.0, 3.727, 21.487], [-1.614, 4.659, 27.331], [-1.614, 4.659, 29.307], [-0.0, 3.727, 29.938], [0.0, 3.727, 26.7], [3.228, 1.864, 16.905], [3.228, 1.864, 18.881], [4.842, 0.932, 19.512], [4.842, 0.932, 16.274], [3.228, 1.864, 22.118], [3.228, 1.864, 24.094], [4.842, 0.932, 24.725], [4.842, 0.932, 21.487], [3.228, 1.864, 27.331], [3.228, 1.864, 29.307], [4.842, 0.932, 29.938], [4.842, 0.932, 26.7], [1.614, 4.659, 16.905], [1.614, 4.659, 18.881], [3.228, 3.727, 19.512], [3.228, 3.727, 16.274], [1.614, 4.659, 22.118], [1.614, 4.659, 24.094], [3.228, 3.727, 24.725], [3.228, 3.727, 21.487], [1.614, 4.659, 27.331], [1.614, 4.659, 29.307], [3.228, 3.727, 29.938], [3.228, 3.727, 26.7]]}, "superlattice_after_relaxing": {"cell_A": [[6.456, 0.0, 0.0], [-3.228, 5.591, 0.0], [0.0, 0.0, 31.251]], "symbols": ["Mg", "O", "Zn", "O", "Zn", "O", "Zn", "O", "Zn", "O", "Mg", "O", "Zn", "O", "Zn", "O", "Zn", "O", "Zn", "O", "Zn", "O", "Zn", "O", "Zn", "O", "Zn", "O", "Zn", "O", "Zn", "O", "Mg", "O", "Zn", "O", "Zn", "O", "Mg", "O", "Zn", "O", "Zn", "O", "Zn", "O", "Zn", "O", "Zn", "O", "Zn", "O", "Zn", "O", "Zn", "O", "Zn", "O", "Zn", "O", "Zn", "O", "Zn", "O", "Zn", "O", "Zn", "O", "Zn", "O", "Zn", "O", "Zn", "O", "Zn", "O", "Zn", "O", "Zn", "O", "Zn", "O", "Zn", "O", "Zn", "O", "Zn", "O", "Zn", "O", "Zn", "O", "Zn", "O", "Zn", "O"], "positions_A": [[-0.0, 1.855, 1.281], [0.0, 1.886, 3.24], [1.597, 0.937, 3.887], [1.604, 0.936, 0.662], [0.0, 1.875, 6.503], [0.0, 1.862, 8.48], [1.62, 0.923, 9.099], [1.609, 0.933, 5.865], [-1.61, 4.664, 1.287], [-1.602, 4.659, 3.266], [-0.0, 3.73, 3.886], [-0.0, 3.71, 0.673], [-1.61, 4.656, 6.493], [-1.614, 4.652, 8.468], [0.0, 3.73, 9.108], [0.0, 3.728, 5.843], [3.228, 1.851, 1.287], [3.228, 1.865, 3.266], [4.859, 0.936, 3.887], [4.852, 0.936, 0.662], [3.228, 1.863, 6.487], [3.228, 1.857, 8.463], [4.837, 0.923, 9.099], [4.847, 0.933, 5.865], [1.61, 4.664, 1.287], [1.602, 4.659, 3.266], [3.228, 3.74, 3.881], [3.228, 3.724, 0.664], [1.61, 4.656, 6.493], [1.614, 4.652, 8.468], [3.228, 3.719, 9.099], [3.228, 3.728, 5.862], [0.0, 1.854, 11.691], [0.0, 1.887, 13.65], [1.598, 0.938, 14.296], [1.604, 0.934, 11.074], [-1.611, 4.663, 11.699], [-1.602, 4.659, 13.678], [-0.0, 3.731, 14.296], [-0.0, 3.71, 11.086], [3.228, 1.849, 11.699], [3.228, 1.867, 13.676], [4.858, 0.938, 14.296], [4.852, 0.934, 11.074], [1.611, 4.663, 11.699], [1.602, 4.659, 13.677], [3.228, 3.741, 14.293], [3.228, 3.722, 11.074], [0.0, 1.876, 16.908], [-0.0, 1.867, 18.883], [1.614, 0.934, 19.511], [1.611, 0.936, 16.274], [0.0, 1.864, 22.118], [-0.0, 1.863, 24.094], [1.614, 0.932, 24.726], [1.614, 0.933, 21.487], [-0.0, 1.863, 27.337], [-0.0, 1.863, 29.318], [1.62, 0.927, 29.939], [1.613, 0.931, 26.703], [-1.609, 4.661, 16.905], [-1.614, 4.662, 18.881], [-0.0, 3.731, 19.512], [-0.0, 3.732, 16.253], [-1.614, 4.66, 22.118], [-1.614, 4.659, 24.095], [-0.0, 3.727, 24.725], [-0.0, 3.728, 21.489], [-1.614, 4.657, 27.332], [-1.614, 4.656, 29.308], [-0.0, 3.732, 29.945], [-0.0, 3.725, 26.702], [3.228, 1.868, 16.9], [3.228, 1.866, 18.878], [4.841, 0.934, 19.511], [4.845, 0.936, 16.274], [3.228, 1.864, 22.118], [3.228, 1.863, 24.095], [4.842, 0.932, 24.726], [4.842, 0.933, 21.487], [3.228, 1.863, 27.33], [3.228, 1.863, 29.305], [4.836, 0.927, 29.939], [4.843, 0.931, 26.703], [1.609, 4.661, 16.905], [1.613, 4.662, 18.881], [3.228, 3.73, 19.51], [3.228, 3.733, 16.274], [1.614, 4.66, 22.118], [1.614, 4.659, 24.095], [3.228, 3.727, 24.725], [3.228, 3.728, 21.487], [1.614, 4.657, 27.332], [1.614, 4.656, 29.308], [3.228, 3.725, 29.94], [3.228, 3.726, 26.701]]}, "run_times": ["r²SCAN+rVV10 relaxation of a strained layer in VASP, 2 runs (4 to 32 atoms): 170 to 1,713 s each on 16 vCPUs (AMD EPYC, Intel Xeon).", "r²SCAN and HSE06 levels of a strained layer in VASP, 2 runs (4 to 32 atoms): 267 to 2,858 s each on 16 vCPUs (AMD EPYC, Intel Xeon).", "r²SCAN levels of a strained layer, without and with spin–orbit coupling, in VASP, 2 runs (4 to 32 atoms): 101 to 631 s each on 16 vCPUs (AMD EPYC).", "r²SCAN relaxation of the superlattice in VASP, 2 runs (96 atoms): 831 to 1,619 s each on 60 vCPUs (AMD EPYC)."]}